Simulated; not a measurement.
{"formula": "InAsS", "space_group": "P2_1/m", "property": "surface energy and work function", "of": {"face": "(0 0 1)", "termination": "S, with In at 0.35 Å beneath it as cut"}, "method": {"name": "r²SCAN+rVV10 on a slab", "program": "dft", "known_error": "In our r²SCAN tests, work functions were 0.2 eV too low on average and up to 0.7 (37 faces of 16 crystals), and five elements' mean surface energies within 21% of measurement; compounds' are untested."}, "notes": ["The surface stress is rough: in our test on one face of a metal, it went from 0.8 to 1.9 N/m with the mesh and the thickness.", "The cut breaks 13.0 In–S (2.55 Å) bonds per nm², for the two new faces together.", "The slab is bare and stoichiometric. A learned potential (PET-OMat) chose its cut and starting positions, from which r²SCAN+rVV10 relaxed it. A reconstruction may have been missed, and no other thickness was tried."], "caution": "The crystal's structure or ground state is in some doubt; see the notes after the results.", "values": {"surface_energy_J_per_m2": 0.6, "work_function_eV": 5.17, "tensile_surface_stress_averaged_over_directions_N_per_m": 2.6, "outer_atoms_move_out_from_slab_middle_A": {"S": 0.52}}, "structure": {"cell": {"a": 3.993, "b": 3.859, "c": 8.482, "beta": 94.36}, "sites": [["In", "2e", 0.2771, 0.25, 0.1715], ["As", "2e", 0.2983, 0.25, 0.485], ["S", "2e", 0.2272, 0.25, 0.8705]], "relaxed_in": "r²SCAN+rVV10", "starting_structure": "a calculated one from the Alexandria database", "slab": {"atoms": 24, "thickness_A": 16.9, "surface_cell": {"a": 3.86, "b": 7.99, "gamma": 90.0}}}, "ground_state": {"method": "r²SCAN+rVV10", "program": "dft", "energy_above_hull_meV_per_atom": 47, "magnetic_order": "none"}, "notes_on_the_results": {"notes": ["Relaxing doubles the face's cell.", "The remaining notes are on the crystal's structure and ground state.", "The crystal's strongest bonds, judged by their lengths, formed layers before its relaxation, and now form a three-dimensional network.", "Started from a learned potential's guess instead, DFT relaxes the crystal into another form, with space group P2_1/m and 23.85 Å³ per atom, which is 15 meV per atom lower, and which the energy above the hull doesn't count."]}, "run_times": {"this_property": ["The learned potential PET-OMat, first guess at the structure, which DFT may not use (6 atoms): 8 s on 4 vCPUs (Intel Xeon).", "The learned potential PET-OMat, screening and relaxations of candidate slabs, 3 runs (at most 112 atoms): from 30 s (1 face) to 3.3 min (14 faces) on 16 vCPUs (AMD EPYC), summing to 4.4 min.", "r²SCAN+rVV10 relaxation in a fixed cell (24 atoms, 50 k-points, cell with vacuum, 11 steps): 97 s on 16 vCPUs (AMD EPYC).", "r²SCAN+rVV10 single point, 2 runs: 30 s (6 atoms, 1,666 k-points) and 73 s (24 atoms, 98 k-points, cell with vacuum) on 4 vCPUs (Intel Xeon 6975P-C).", "r²SCAN+rVV10 single point with band energies (24 atoms, 98 k-points, bands at 26 k-points, cell with vacuum): 27 s on 16 vCPUs (AMD EPYC).", "r²SCAN+rVV10 relaxation in a fixed cell, 2 runs (24 atoms, cell with vacuum, 7 steps): 52 s (50 k-points) and 58 s (40 k-points) on 16 vCPUs (Intel Xeon).", "r²SCAN+rVV10 single point, 4 runs: from 10 s (12 atoms, 784 k-points) to 48 s (24 atoms, 98 k-points, cell with vacuum) on 16 vCPUs, summing to 1.9 min.", "r²SCAN+rVV10 single point with band energies (24 atoms, 84 k-points, bands at 21 k-points, cell with vacuum): 20 s on 16 vCPUs (AMD EPYC).", "Together these used 2.9 vCPU-hours.", "These runs were for 3 cuts of its faces together."]}}